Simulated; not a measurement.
{"fragment": "CH2CH(CH)O", "formula": "C3H4O", "face": "Rh(100)", "about": "Part of a network of reactions for the thermal atomic layer deposition of Rh on itself. The slab was cut from the crystal at rev-vdW-DF2's lattice (a = 3.811 Å), and is 7.6 Å thick, with its lowest 60% of atoms held. In rev-vdW-DF2 its surface energy is 14% above that of the lowest face that was tried, (111). In rev-vdW-DF2's tests of this slab with Cl, CO and an adatom, a finer k-mesh than the energies' moved an energy of adsorption by up to 0.01 eV (0.6%), a wider cell (where the site was the same) by 0.007 eV (0.4%), and more held layers by 0.02 eV (1.1%), where the percentages are of those energies' mean size.", "method": "Plane-wave PAW DFT. rev-vdW-DF2 made the structures and vibrations, from starts that learned potentials proposed, and r²SCAN+rVV10, optB88-vdW and RPBE are single points on those structures. optB88-vdW is close kin to rev-vdW-DF2, so their agreement shows little, and RPBE has no dispersion, so it binds large fragments too weakly. A star marks what is adsorbed. Each fragment is alone in its cell on a clean face, where a film that grows is crowded and rough. Energies are electronic, with no zero-point energy unless they say so. The slab is Rh80, with its lowest 48 atoms held, in a cell of 1.16 nm² by 25 Å, with a dipole correction. Its k-mesh is 2×2 shifted for structures and 3×3 for energies, which are extrapolated from a Gaussian smearing of 0.2 eV. Each energy had a search for lower electronic states. rev-vdW-DF2's also tested for a magnet, and the other methods have spin only where it found one. Free molecules and solids were relaxed in rev-vdW-DF2 too, in cells and meshes of their own, and each method has one cutoff for them and the slab. Atoms count as bonded within 1.22 times the sum of their covalent radii plus 0.1 Å, and hollows of different stacking aren't told apart. Wavenumbers are with the slab held still, so by the reduced mass the stretch of a bond to one of its atoms is too low, by up to about half where that atom is much the lighter.", "search": "The learned potential PET-MAD relaxed 112 starts, which were made by docking it at random sites. It then tried 64 changes to the lowest. Another learned potential relaxed 144 more starts. DFT relaxed 4 of the proposed structures.", "known_errors": ["Against 9 binding energies of H, O and small molecules on Ru, Rh and Ir, derived from measurements, the mean absolute error was 0.33 eV (29% of the mean size) in rev-vdW-DF2, 0.49 (43%) in r²SCAN+rVV10, 0.33 (29%) in optB88-vdW and 0.29 (25%) in RPBE. In rev-vdW-DF2, all of them were too strong. RPBE's error is mostly that of NH₃ and two alkanes, which it binds too weakly or not at all. In rev-vdW-DF2, 7 differences between them of over 0.2 eV (0.61 on average) were 25% off, and 100% had the right sign. So rev-vdW-DF2 missed our pass mark (0.2 eV and 25%, with differences under 50% off and 85% right in sign). Trends between faces are barely tested. No measured case had a halogen, a precursor or a large ligand, or was on Mo or a compound.", "A random 75 early fragments were searched again, about three times as hard and from another seed. In rev-vdW-DF2 that found a state over 0.1 eV lower (3% of a mean formation energy) in 6 of them, by at most 0.8 eV. The larger ones among them had had about 50 to 65 starts on PET-MAD, where later ones have 112."], "first_starts_that_became_something_else_on_PET-MAD": {"CH2CHCHO*": 12, "CH2C(CH)O* + H*": 7, "CH2CH(C)O* + H*": 7, "CHCH2CHO*": 6, "others": 9}, "formation_energy_eV": {"reaction": "3 CH4(g) + H2O(g) → CH2CH(CH)O* + 5 H2(g)", "rev-vdW-DF2": 3.0, "r²SCAN+rVV10": 3.14, "optB88-vdW": 2.98, "RPBE": 4.63, "range": "1.65 eV, 48% of their mean size (0.16 eV without RPBE)", "signs": "agree"}, "in_rev-vdW-DF2": {"bonded": "C to 2 Rh; C to 1 Rh; O to 2 Rh", "bonds_to_the_slab_Å": {"C1–Rh(s)": [1.99, 2.07], "C5–Rh(s)": [2.1], "O8–Rh(s)": [2.04, 2.1]}, "own_bonds_Å": {"C1–H2": 1.1, "C1–C3": 1.52, "C3–H4": 1.11, "C3–C5": 1.51, "C5–H6": 1.1, "C5–H7": 1.1, "C3–O8": 1.47}, "bader_charge_e": -0.68, "bader_charges_e": {"C1": -0.23, "H2": 0.05, "C3": 0.43, "H4": 0.03, "C5": -0.13, "H6": 0.03, "H7": 0.02, "O8": -0.87}, "work_function_eV": {"clean": 5.37, "with_it": 4.96}, "d_band_centre_of_the_bonded_atoms_when_clean_eV": -1.7, "largest_move_of_a_slab_atom_Å": 0.26, "wavenumbers_cm-1": "130 202 286 369 408 424 504 527 640 654 708 795 868 982 1026 1071 1121 1217 1238 1370 2856 2930 2969 2988", "poses_and_their_eV_above_it_on_the_structures_mesh": [["C to 2 Rh; C to 1 Rh; O to 2 Rh", 0.0], ["C to 2 Rh; C to 1 Rh; O to 1 Rh", 0.25], ["C to 2 Rh; C to 1 Rh; O to 2 Rh", 0.26], ["C to 2 Rh (×2); H to 1 Rh; O to 2 Rh", 0.35]], "structure_Å": "C1 0.00 0.00 1.62; H2 -0.07 -0.89 2.27; C3 0.34 1.32 2.28; H4 0.58 1.21 3.36; C5 -0.68 2.43 2.08; H6 -1.64 2.16 2.55; H7 -0.32 3.38 2.51; O8 1.61 1.63 1.62; Rh(s) -1.19 0.10 0.04; Rh(s) 1.54 0.05 0.24; Rh(s) -1.14 2.81 0.07; Rh(s) 1.56 2.93 0.05"}, "run_times": ["a search for a fragment's poses with the learned potential PET-MAD (88 atoms): 756 s on 16 vCPUs (Intel Xeon).", "relaxations with a learned potential, and not DFT (88 atoms): 25 s on one shared H100.", "rev-vdW-DF2 relaxation of a slab, 5 runs (80 to 88 atoms): 67 to 217 s each on 16 vCPUs (AMD EPYC, Intel Xeon).", "rev-vdW-DF2 single point on a slab, with a search for lower electronic states, 3 runs (80 to 88 atoms): 36 to 730 s each on 16 vCPUs (AMD EPYC, Intel Xeon).", "r²SCAN+rVV10 single point on a slab, with a search for lower electronic states, 2 runs (80 to 88 atoms): 157 to 715 s each on 16 vCPUs (AMD EPYC, Intel Xeon).", "optB88-vdW single point on a slab, with a search for lower electronic states, 2 runs (80 to 88 atoms): 129 to 136 s each on 16 vCPUs (AMD EPYC, Intel Xeon).", "RPBE single point on a slab, with a search for lower electronic states, 2 runs (80 to 88 atoms): 70 to 153 s each on 16 vCPUs (AMD EPYC, Intel Xeon).", "rev-vdW-DF2 force constants of an adsorbate by finite differences in the DFT code, 2 runs (88 atoms): 473 to 568 s each on 16 vCPUs (AMD EPYC)."]}